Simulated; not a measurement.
{"formula": "GdCrBr6", "space_group": "C2", "property": "Mössbauer parameters", "of": {"nucleus": "155Gd"}, "method": {"name": "r²SCAN+rVV10", "program": "dft", "known_error": "In our tests its isomer shifts missed 17 measured ones by 0.02 mm/s on average, of a range of 0.7."}, "notes": ["The parameters are for atoms at rest. Velocities are for the γ ray of 86.5 keV. They are calculated without the U, on the structure and in the magnetic order that r²SCAN+U+rVV10 gave. The coupling is eQVzz, for the ground level's tabulated quadrupole moment Q of +1270 mb (Stone, IAEA, INDC(NDS)-0833, 2021).", "The isomer shift is against a source in SmPd₃, from the density at the nucleus by a straight line that is fitted to the measured shifts of 17 sites. Thirteen of those sites are in closely related silicides, and none is in an oxide. In our tests on three metals, Vzz was 0.4 to 1.6 times the measured one.", "Spin–orbit coupling is left out, which can move the gradients at and beside Gd. In our tests it moved some heavy elements' by next to nothing, and Bi's in Bi₂Se₃ by over half.", "The gradients are those of the magnetic state, whose order, uneven filling of the orbitals or slight distortion can give a site a gradient or an asymmetry that the structure's symmetry forbids.", "The remaining notes are on the crystal's structure and ground state.", "In our tests on five chlorides and bromides, the gap in r²SCAN with a U was up to 1.5 eV too narrow.", "r²SCAN+U+rVV10 can choose the wrong magnetic order, or give one to a crystal that really has none."], "caution": "The crystal's structure or ground state is in some doubt; see the notes after the results.", "structure": {"cell": {"a": 6.755, "b": 11.694, "c": 6.614, "beta": 109.77}, "sites": [["Gd", "2a", 0, 0, 0], ["Cr", "2a", 0, 0.3324, 0], ["Br", "4c", 0.2246, 0.3304, 0.763], ["Br", "4c", 0.231, 0.1824, 0.2461], ["Br", "4c", 0.2285, 0.4842, 0.2428]], "relaxed_in": "r²SCAN+U+rVV10 (U = 1 eV on Cr)", "starting_structure": "a calculated one from the Open Quantum Materials Database"}, "values": {"sites": {"Gd": {"isomer_shift_mm_per_s": 0.51, "quadrupole_coupling_mm_per_s": 2.46, "Vzz_1e21_V_per_m2": 5.59, "asymmetry": 0.34, "Vzz_axis": "at 61° to its shortest bond (to Br)"}}}, "ground_state": {"method": "r²SCAN+U+rVV10", "program": "dft", "energy_above_hull_meV_per_atom": 38, "magnetic_order": "ferrimagnetic", "kind_of_order_is_decided_in_this_method": false}, "notes_on_the_results": {"notes": ["No hyperfine field is given, since in our tests at Eu and Gd its contact part was 3 to 8 times the whole measured field.", "The remaining notes are on the crystal's structure and ground state.", "The magnetic order is undecided, since the lowest states are too close to rank with confidence.", "The gap depends on the order: in r²SCAN+U+rVV10 and on the same k-points, another state, with opposed spins and no net moment, has a gap that is 0.17 eV wider."]}, "run_times": {"this_property": ["r²SCAN+rVV10 single point (8 atoms, 36 k-points, spin-polarised): 28 s on 4 vCPUs (Intel Xeon).", "r²SCAN+rVV10 single point (8 atoms, 180 k-points, spin-polarised): 12 s on 16 vCPUs (Intel Xeon).", "r²SCAN+rVV10 single point with electric field gradients (8 atoms, 180 k-points, spin-polarised): 39 s on 16 vCPUs (Intel Xeon).", "Together these used 15 vCPU-minutes."]}}